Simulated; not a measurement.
{"series": "SiH3N(CH3)2* → SiH2N(CH3)2* + H* on CoSi₂(111)", "what_changes": "the layer that covers the face", "about": "These values are gathered from the members' own records, and the series may have further members that aren't given here. A pair of members is compared in the methods that have both. The methods disagree on it if two put it in opposite orders, each by more than any stated margin, and it's otherwise too close to tell if one is within that margin. Signs are counted likewise. A percentage is null where the mean size is within the margin. Agreement between methods doesn't show that they're right.", "quantities": [{"quantity": "the top above the free molecule, in eV", "methods_and_checks": ["Plane-wave PAW DFT. rev-vdW-DF2 made the structures and vibrations, from starts that learned potentials proposed, and r²SCAN+rVV10, optB88-vdW and RPBE are single points on those structures. optB88-vdW is close kin to rev-vdW-DF2, so their agreement shows little. RPBE has no dispersion, so it binds large fragments too weakly, to the slab and to each other. A star marks what is adsorbed. Energies are electronic, with no zero-point energy unless they say so. PET-MAD ran with D3 dispersion. A covered cell keeps its whole layer, and no barrier to getting through that is counted. Against 15 barriers of small molecules on Ru, Rh, Ir and NiAl, derived from measurements (three are those of functionals that match molecular beams, one of them RPBE), the mean absolute error was 0.41 eV (46% of the mean size) in rev-vdW-DF2, 0.50 (55%) in r²SCAN+rVV10, 0.35 (39%) in optB88-vdW and 0.16 (18%) in RPBE. On average rev-vdW-DF2 put the 7 from the gas 0.56 eV (77%) too low, the 5 splittings on the surface 0.29 eV (31%) too low and the 3 recombinations 0.28 eV (22%) too high. In rev-vdW-DF2, 29 differences between them of over 0.2 eV (0.87 on average) were 58% off, and 86% had the right sign. So rev-vdW-DF2 missed our pass mark (0.2 eV and 25%, with differences under 50% off and 85% right in sign). RPBE met it. Trends between faces are barely tested. No measured case had a halogen, a precursor or a large ligand, or was on Mo or a silicide. That check is of clean faces. Among spectators only two values were checked, water's binding among O on Ru and CO's barrier to burning among O on Rh (with 0.44 of a layer, against the measured 0.5), and the mean absolute error was 0.18 eV (20% of the mean size) in rev-vdW-DF2, 0.33 (37%) in r²SCAN+rVV10, 0.18 (21%) in optB88-vdW and 0.27 (30%) in RPBE. These are too few for a pass."], "members": [{"member": "none", "note": "The saddle's mode hardly changes the reacting Si–H distance, so it's mainly another motion, such as a turn, a slide or an approach to the slab.", "rev-vdW-DF2": -0.58, "r²SCAN+rVV10": -0.82, "optB88-vdW": -0.54, "RPBE": 0.57}, {"member": "iPr-dad*, 1 in the cell, or 0.7 a nm² (iPr-dad is 1,4-diisopropyl-1,4-diazabutadiene, C8H16N2)", "note": "The saddle's mode hardly changes the reacting Si–H distance, so it's mainly another motion, such as a turn, a slide or an approach to the slab. Its own record lists doubts.", "rev-vdW-DF2": -0.41, "r²SCAN+rVV10": -0.53, "optB88-vdW": -0.47, "RPBE": 0.75}, {"member": "iPr-amd*, 2 in the cell, or 1.3 a nm² (iPr-amd is N,N'-diisopropylacetamidinate, C8H17N2)", "note": "Its own record lists doubts.", "rev-vdW-DF2": 0.21, "r²SCAN+rVV10": -0.01, "optB88-vdW": 0.25, "RPBE": 2.24}, {"member": "PF3*, 2 in the cell, or 1.8 a nm²", "note": "Its own record lists doubts.", "rev-vdW-DF2": -0.42, "r²SCAN+rVV10": -0.57, "optB88-vdW": -0.41, "RPBE": 0.79}, {"member": "Me-amd*, 4 in the cell, or 2.7 a nm² (Me-amd is N,N'-dimethylacetamidinate, C4H9N2)", "note": "Its own record lists doubts. ", "rev-vdW-DF2": 0.26, "r²SCAN+rVV10": 0.15, "optB88-vdW": 0.21, "RPBE": 1.74}, {"member": "(EtCp)*, 5 in the cell, or 3.4 a nm² (EtCp is ethylcyclopentadienyl, C7H9)", "note": "Its own record lists doubts. ", "rev-vdW-DF2": 1.37, "r²SCAN+rVV10": 1.28, "optB88-vdW": 1.29, "RPBE": 3.34}, {"member": "acac*, 5 in the cell, or 3.4 a nm² (acac is acetylacetonate, C5H7O2)", "note": "The Si–H distance is already 1.91 Å in the minimum before this saddle, which is past what counts as a bond. Its own record lists doubts. ", "r²SCAN+rVV10": 1.18, "optB88-vdW": 0.62, "RPBE": 3.13}, {"member": "CO*, 4 in the cell, or 3.6 a nm²", "note": "Its own record lists doubts.", "rev-vdW-DF2": -0.39, "r²SCAN+rVV10": -0.56, "optB88-vdW": -0.4, "RPBE": 0.96}, {"member": "N(CH3)2*, 4 in the cell, or 3.6 a nm²", "rev-vdW-DF2": 0.27, "r²SCAN+rVV10": 0.26, "optB88-vdW": 0.18, "RPBE": 1.55}, {"member": "(Cp)*, 6 in the cell, or 4.0 a nm² (Cp is cyclopentadienyl, C5H5)", "note": "Its own record lists doubts. ", "r²SCAN+rVV10": 0.56, "optB88-vdW": 0.61, "RPBE": 2.25}, {"member": "Co*, 6 in the cell, or 5.4 a nm²", "note": "In DFT a rough band between a minimum of the reactants and one of the products showed no saddle above both, so the top is the highest minimum on it. Its own record lists doubts.", "rev-vdW-DF2": -2.97, "r²SCAN+rVV10": -3.09, "optB88-vdW": -2.84, "RPBE": -1.69}, {"member": "CH2CHCH2*, 7 in the cell, or 6.3 a nm²", "note": "On the lowest proposed path DFT found no saddle, and its products relaxed straight back to the reactants. The path may rise further, so the barrier is a lower bound for it. Its own record lists doubts.", "rev-vdW-DF2": 1.41, "r²SCAN+rVV10": 1.52, "optB88-vdW": 1.24, "RPBE": 2.81}, {"member": "Cl*, 10 in the cell, or 9.0 a nm²", "note": "Its own record lists doubts. ", "rev-vdW-DF2": 0.81, "r²SCAN+rVV10": 1.14, "optB88-vdW": 0.53, "RPBE": 2.09}, {"member": "Si*, 18 in the cell, or 16.1 a nm²", "note": "Its own record lists doubts.", "rev-vdW-DF2": -0.33, "r²SCAN+rVV10": -0.56, "optB88-vdW": -0.3, "RPBE": 0.84}]}]}